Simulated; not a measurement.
{"material": "amorphous Hf₀.₇Pr₀.₃O₁.₃₅N₀.₃₄ on GaN", "family": "amorphous insulators on GaN and silicon carbide", "design": {"channel": "GaN", "host": "Hf", "guest": "Pr", "share": 0.3, "nitrogen": 0.2}, "what": "one cell of amorphous Hf₀.₇Pr₀.₃O₁.₃₅N₀.₃₄", "formula": "Hf26Pr11N13O49", "method": "Quenched from the melt with the learned potential PET-MAD, which also gave the vibrations, and relaxed with its cell in r²SCAN (our DFT code). The gap with vibrations is from one snapshot, so its difference from the gap at rest is noisy. A gap is at Γ. It passes over one filled level for every 20 anions, and up to as many empty ones that are spread over fewer than ten atoms. The optical permittivity is from r²SCAN in VASP.", "check_against_measurements": {"summary": "Barriers for holes were compared with 18 photoemission values from three groups, mostly of simple oxides on GaN. A change of insulator within one group's values was 0.63 eV off, against 1.03 eV for predicting no change, but among the metal oxides alone it was hardly better than predicting no change. Barriers for electrons failed the same check (1.6 eV off, no better than no change), and oxynitrides, the interface's own dipole and the other properties are unchecked.", "properties": {"barrier for holes": {"bar": "missed, with an error in a change of 0.63 eV, where 0.5 was allowed and predicting no change gives 1.03", "least_change_taken_as_resolved": "0.65 eV"}}, "failed": {"barrier for electrons": "an error in a change of 1.63 eV, against a bar of 0.50 and 1.60 for predicting no change"}}, "known_limit": "Against 12 measured cases on GaN and SiC, ten of this method's conduction edges were within about 0.8 eV, as often high as low. MgO's was about 3 eV too low, and that of an oxide of Al and Ti 1.5 eV too high. So a change in the barrier for electrons between insulators was no better than predicting none. Where our DFT code holds a lanthanide's 4f shell in the core, it uses pslibrary's PAW files with an added f projector. That projector was set by agreement with VASP, so a repeat in VASP isn't wholly independent.", "caveats": ["The learned potential treated Pr as La. DFT has Pr with its 4f shell in the core, so the edges leave out any 4f levels.", "By our own rule, a cell is partly crystallised if its cations' strongest Bragg peak is over half a perfect crystal's. Glassy ones have 0.15 to 0.4 of it, and some lie between.", "The hybrid's gaps of these glasses can miss those of real films by about 2 eV either way. Silica's is 9.9 eV against a measured 8.9 (Afanas'ev and Stesmans, 2000), and MgO's barriers on GaN are 2.3 eV for holes and 0.1 for electrons, against a measured 1.2 and 2.8 (Supardan and colleagues, 2019)."], "quench_ps": 13.8, "partly_crystallised": false, "density_g_cm3": 8.321, "optical_permittivity_zz": 4.63, "gap_ev": {"r2scan": 3.322, "hse06": 4.135, "dielectric_dependent_pbe0": 4.609, "dielectric_dependent_pbe0_with_vibrations": 4.18}, "cations": {"Hf": {"anions_around": 5.923, "median_bond_angstrom": 2.106}, "Pr": {"anions_around": 6.545, "median_bond_angstrom": 2.478}}, "largest_force_left_ev_angstrom": 0.059, "structure_from_learned_potential": {"lattice_angstrom": [[11.317, 0.0, 0.0], [0.0, 11.317, 0.0], [0.0, 0.0, 11.317]], "sites_fractional": [["Pr", 0.9128, 0.1223, 0.0165], ["Pr", 0.1999, 0.3884, 0.1304], ["O", 0.5947, 0.8406, 0.9012], ["Hf", 0.6239, 0.3648, 0.056], ["Hf", 0.8701, 0.4227, 0.9468], ["O", 0.7056, 0.3435, 0.8744], ["Pr", 0.7163, 0.2546, 0.5097], ["Hf", 0.7149, 0.8599, 0.0431], ["O", 0.5356, 0.3379, 0.4274], ["O", 0.177, 0.7302, 0.7469], ["Hf", 0.2814, 0.0567, 0.3662], ["N", 0.5449, 0.3772, 0.7071], ["O", 0.541, 0.0192, 0.7732], ["Hf", 0.2411, 0.6393, 0.8824], ["O", 0.6172, 0.9294, 0.1743], ["O", 0.4001, 0.8123, 0.6768], ["O", 0.351, 0.4246, 0.2777], ["Pr", 0.4187, 0.8381, 0.1592], ["O", 0.8254, 0.8497, 0.8873], ["O", 0.8595, 0.5408, 0.8021], ["Hf", 0.1967, 0.8529, 0.6205], ["Hf", 0.4684, 0.6532, 0.6427], ["O", 0.9872, 0.4821, 0.0671], ["N", 0.3722, 0.7481, 0.9602], ["O", 0.9154, 0.6443, 0.6014], ["N", 0.3653, 0.0011, 0.9945], ["N", 0.5663, 0.7401, 0.5077], ["O", 0.7297, 0.0327, 0.9804], ["Hf", 0.4295, 0.2679, 0.2999], ["O", 0.0867, 0.9923, 0.0576], ["Pr", 0.5216, 0.9604, 0.5336], ["O", 0.2472, 0.9294, 0.2478], ["Hf", 0.7412, 0.6142, 0.1553], ["O", 0.0493, 0.3226, 0.2489], ["Hf", 0.7259, 0.7106, 0.5718], ["Hf", 0.9729, 0.658, 0.4225], ["Hf", 0.4113, 0.3256, 0.5805], ["Pr", 0.2606, 0.6009, 0.3775], ["O", 0.6631, 0.4629, 0.2154], ["Hf", 0.9722, 0.4757, 0.6517], ["O", 0.0869, 0.696, 0.9745], ["N", 0.3989, 0.585, 0.7957], ["Pr", 0.554, 0.5479, 0.3788], ["Hf", 0.9285, 0.1971, 0.7217], ["Hf", 0.7129, 0.9568, 0.8023], ["Hf", 0.0625, 0.9492, 0.2256], ["O", 0.9746, 0.3021, 0.8749], ["O", 0.7468, 0.8782, 0.6464], ["O", 0.46, 0.0757, 0.3521], ["O", 0.4017, 0.5219, 0.5319], ["O", 0.1358, 0.7309, 0.4859], ["N", 0.2236, 0.2178, 0.9562], ["N", 0.0131, 0.0787, 0.8305], ["N", 0.8905, 0.5729, 0.268], ["O", 0.0337, 0.4889, 0.4776], ["O", 0.8337, 0.2821, 0.3541], ["Hf", 0.3813, 0.1662, 0.0429], ["Hf", 0.4116, 0.9033, 0.8519], ["O", 0.1607, 0.5825, 0.2024], ["O", 0.0652, 0.3059, 0.6587], ["Pr", 0.8922, 0.9609, 0.485], ["O", 0.8279, 0.7641, 0.4334], ["N", 0.8099, 0.3065, 0.086], ["N", 0.5058, 0.4858, 0.9922], ["O", 0.6259, 0.6447, 0.7442], ["Pr", 0.9693, 0.7449, 0.794], ["O", 0.7414, 0.5398, 0.0041], ["O", 0.2548, 0.9604, 0.7749], ["O", 0.4886, 0.2454, 0.9153], ["O", 0.5178, 0.1756, 0.6079], ["O", 0.0296, 0.8933, 0.6336], ["O", 0.298, 0.2332, 0.4493], ["O", 0.9243, 0.1461, 0.5516], ["O", 0.6909, 0.5308, 0.5484], ["O", 0.0945, 0.5094, 0.7762], ["O", 0.7516, 0.1277, 0.7422], ["O", 0.0282, 0.781, 0.2709], ["Hf", 0.5265, 0.6499, 0.9246], ["Hf", 0.1716, 0.0482, 0.9088], ["O", 0.2929, 0.1861, 0.2067], ["N", 0.532, 0.2369, 0.1532], ["O", 0.4164, 0.6851, 0.2959], ["N", 0.3046, 0.3272, 0.721], ["Hf", 0.4154, 0.4139, 0.8467], ["O", 0.7036, 0.0496, 0.443], ["Hf", 0.8881, 0.3885, 0.2281], ["Hf", 0.5885, 0.208, 0.7743], ["Pr", 0.6875, 0.1002, 0.2397], ["Hf", 0.016, 0.6534, 0.134], ["N", 0.8309, 0.3572, 0.6538], ["O", 0.8468, 0.7521, 0.1024], ["O", 0.301, 0.9564, 0.5082], ["O", 0.2486, 0.4603, 0.9349], ["Hf", 0.7037, 0.4679, 0.7239], ["O", 0.0923, 0.0583, 0.3688], ["O", 0.6037, 0.714, 0.0947], ["Pr", 0.0647, 0.263, 0.4463], ["Hf", 0.1578, 0.341, 0.8191], ["O", 0.8944, 0.0177, 0.2126]]}, "structure_after_r2scan": {"lattice_angstrom": [[11.017, -0.306, -0.163], [-0.306, 11.4, 0.03], [-0.163, 0.03, 11.383]], "sites_fractional": [["Pr", 0.9242, 0.1402, 0.0238], ["Pr", 0.1966, 0.3752, 0.1339], ["O", 0.5864, 0.8459, 0.8702], ["Hf", 0.6196, 0.3573, 0.0573], ["Hf", 0.872, 0.4255, 0.9455], ["O", 0.715, 0.3418, 0.8702], ["Pr", 0.7103, 0.2492, 0.5183], ["Hf", 0.7499, 0.8891, 0.0694], ["O", 0.5332, 0.3356, 0.4321], ["O", 0.1693, 0.7298, 0.7554], ["Hf", 0.2573, 0.0398, 0.3499], ["N", 0.5477, 0.3776, 0.7058], ["O", 0.5359, 0.0304, 0.7788], ["Hf", 0.2359, 0.6322, 0.8839], ["O", 0.6049, 0.9402, 0.1586], ["O", 0.3916, 0.8175, 0.6704], ["O", 0.3472, 0.4214, 0.2865], ["Pr", 0.4153, 0.8375, 0.1489], ["O", 0.8218, 0.8504, 0.907], ["O", 0.8647, 0.5443, 0.8049], ["Hf", 0.1942, 0.8454, 0.6204], ["Hf", 0.4597, 0.66, 0.6342], ["O", 0.0056, 0.4492, 0.0777], ["N", 0.3763, 0.7507, 0.9579], ["O", 0.9175, 0.6414, 0.6038], ["N", 0.3559, 0.0013, 0.9927], ["N", 0.5616, 0.7485, 0.5058], ["O", 0.7397, 0.0461, 0.969], ["Hf", 0.4167, 0.2638, 0.3092], ["O", 0.0688, 0.9793, 0.0542], ["Pr", 0.5044, 0.968, 0.5354], ["O", 0.233, 0.9151, 0.234], ["Hf", 0.7535, 0.6256, 0.1591], ["O", 0.0414, 0.3067, 0.2606], ["Hf", 0.7253, 0.7185, 0.5681], ["Hf", 0.9755, 0.6544, 0.4247], ["Hf", 0.4068, 0.3225, 0.585], ["Pr", 0.2568, 0.6113, 0.3587], ["O", 0.6552, 0.4783, 0.2011], ["Hf", 0.9833, 0.481, 0.6549], ["O", 0.0815, 0.6917, 0.9717], ["N", 0.3999, 0.592, 0.7932], ["Pr", 0.5479, 0.5414, 0.376], ["Hf", 0.9232, 0.2038, 0.7236], ["Hf", 0.7167, 0.9597, 0.8084], ["Hf", 0.0311, 0.909, 0.21], ["O", 0.9733, 0.3046, 0.8792], ["O", 0.7659, 0.8747, 0.6587], ["O", 0.4465, 0.0735, 0.3517], ["O", 0.3929, 0.5234, 0.5266], ["O", 0.1478, 0.7187, 0.4972], ["N", 0.208, 0.2081, 0.965], ["N", 0.9967, 0.0793, 0.8304], ["N", 0.8958, 0.5632, 0.2733], ["O", 0.0411, 0.4845, 0.4813], ["O", 0.8024, 0.2732, 0.3436], ["Hf", 0.3731, 0.1634, 0.0463], ["Hf", 0.4056, 0.9087, 0.8496], ["O", 0.1855, 0.5758, 0.1719], ["O", 0.0681, 0.3135, 0.6667], ["Pr", 0.8918, 0.9658, 0.4939], ["O", 0.8369, 0.7664, 0.4288], ["N", 0.7984, 0.3099, 0.0853], ["N", 0.5612, 0.5015, 0.9643], ["O", 0.6307, 0.6515, 0.7308], ["Pr", 0.958, 0.7499, 0.7974], ["O", 0.8415, 0.5838, 0.0276], ["O", 0.2438, 0.961, 0.7741], ["O", 0.4914, 0.2547, 0.9285], ["O", 0.5102, 0.1767, 0.6099], ["O", 0.0254, 0.8867, 0.6319], ["O", 0.2837, 0.2275, 0.4527], ["O", 0.9273, 0.1549, 0.553], ["O", 0.6876, 0.5386, 0.542], ["O", 0.1067, 0.5051, 0.7917], ["O", 0.7432, 0.1346, 0.7285], ["O", 0.0646, 0.7419, 0.2782], ["Hf", 0.5384, 0.6726, 0.9125], ["Hf", 0.158, 0.0378, 0.9072], ["O", 0.2773, 0.1775, 0.2083], ["N", 0.5199, 0.2407, 0.164], ["O", 0.4277, 0.6855, 0.2863], ["N", 0.3103, 0.3195, 0.7307], ["Hf", 0.4301, 0.4267, 0.8456], ["O", 0.6936, 0.0461, 0.4506], ["Hf", 0.8844, 0.3821, 0.2332], ["Hf", 0.5863, 0.2101, 0.7812], ["Pr", 0.6695, 0.1055, 0.2527], ["Hf", 0.0231, 0.6292, 0.1273], ["N", 0.8333, 0.3673, 0.6506], ["O", 0.8811, 0.7824, 0.1461], ["O", 0.2858, 0.9551, 0.5005], ["O", 0.2691, 0.4506, 0.9438], ["Hf", 0.7058, 0.478, 0.7159], ["O", 0.0624, 0.0202, 0.3523], ["O", 0.6354, 0.7316, 0.0765], ["Pr", 0.0751, 0.2725, 0.4593], ["Hf", 0.1651, 0.3358, 0.829], ["O", 0.8599, 0.003, 0.1838]]}, "run_times": ["r²SCAN and HSE06 on the channel's crystal in our DFT code (4 atoms): 11 s on 16 vCPUs (Intel Xeon).", "melt, quench and vibrations of the glass with PET-MAD, 6 runs (99 atoms): 1,140 to 2,094 s each on 4 vCPUs (AMD EPYC).", "r²SCAN relaxation of the glass in our DFT code, 6 runs (99 atoms): 372 to 2,783 s each on 16 vCPUs (Intel Xeon).", "levels of the glass in our DFT code, once with HSE06 and twice with dielectric-dependent PBE0, 6 runs (99 atoms): 590 to 919 s each on 16 vCPUs (Intel Xeon).", "melt and quench of the insulator on the channel with PET-MAD, 10 runs (283 atoms): 913 to 1,667 s each on 16 vCPUs (AMD EPYC, Intel Xeon).", "r²SCAN relaxation of the stack in our DFT code, 10 runs (373 atoms): 559 to 2,962 s each on 16 vCPUs (Intel Xeon)."]}